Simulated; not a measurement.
{"property": "formation energy and charge levels of a defect in a 2D semiconductor or insulator", "host": "monolayer MoS₂ (2H)", "formula": "MoS2", "defect": "an adatom of Si", "symbol": "Si_ad", "series": ["Adatoms on monolayer MoS₂, with what is put in changing", "Monolayers with Si as an adatom, with the host changing"], "method": "Plane-wave PAW DFT in our DFT code, on a free-standing monolayer that repeats only in its plane, with no symmetry and no vibrations. r²SCAN+rVV10 made 111 rough relaxations in a cell of 48 sites at one k-point, from different sites, remade bonds, random moves and net spins, and from the lowest neutral shapes among 120 relaxations in the learned potential PET-MAD and in another. r²SCAN+rVV10 relaxed the lowest few at each charge in the main cell of 108 sites at Γ, and HSE06, which has no dispersion here, relaxed the lowest few of those, and each charge's shape at the next. r²SCAN+rVV10 also tried HSE06's lowest. rev-vdW-DF2 relaxed only r²SCAN+rVV10's lowest, or failing that HSE06's. Each of these three functionals has its own lattice, which is held. Forces were brought under 0.025 eV/Å. The charges from −2 to +2 were tried. The screened hybrid is a single point on HSE06's structure. It is r²SCAN with a share of exact exchange that follows the sheet's calculated screening, from 6% at short range to 100% at long range. Spin–orbit coupling is only in the values that name it, which are single points with any moment along the normal. Each listed charge's lowest state in the main cell was tested by our DFT code's search for lower electronic states. A charged cell is corrected to a lone defect by our own form of the dielectric-slab correction (after Komsa and others, Phys. Rev. X 4, 031044), with r²SCAN+rVV10's static polarisabilities and the far atoms' potentials.", "lab_check_and_known_error": "This kind missed its lab check for levels, sites and ionisation energies, and passed it for the type of doping. The levels were measured by tunnelling in Mo and W dichalcogenides on substrates, while these sheets are free, and are themselves uncertain by 0.1 to 0.35 eV. With spin–orbit shifts added, HSE06's one-electron levels missed 21 measured depths by 0.30 eV on average (14% of the gap, against a mark of 10%), mostly by being shallower, and ordered 87% of clearly different pairs rightly. Its charge transition levels missed 12 by 0.29 eV (15%), the screened hybrid's by 0.27 (14%), and both ordered only 55% rightly. HSE06 had the measured type of doping in 24 of 26 cases, and the site, shape or spin in 10 of 14, some of them measured on thicker crystals, and two hosts' ionisation energies missed by 3% on average. Before doubtful measurements were set aside those were 25 of 29, 10 of 15 and, for three hosts, 6%. No formation energy was checked against a measurement. In r²SCAN+rVV10, and mostly in Mo and W dichalcogenides, a cell about twice as large moved formation energies and levels by 0.02 eV on average (under 1% of the mean energy or gap), though a shallow carrier's can move by 0.2. In that functional VASP repeated 49 formation energies to 0.02 eV on average (0.7% of their mean size), and 99 levels to under 0.01 eV (0.3% of the gap). In 59 cases from across this kind, a search with three times the starts found an HSE06 state that was over 0.1 eV lower (4% of a typical gap) at 10 of 195 charges, by up to 0.85 eV, though at none in a Mo or W dichalcogenide.", "definitions": "A defect counts as named while its guests stay near their sites and no other atom leaves its own by most of a bond. Other defects of the same atoms, such as swaps, weren't searched in full. Charge transition levels are thermodynamic, between the lowest shapes and spins found at each charge, and include the weakly screened energy of charging a sheet in vacuum. Of the band gaps, only the screened hybrid's and G₀W₀'s have that energy too, so a level just beyond another method's edge (a negative depth) can be inside a free sheet's gap. The screened hybrid's depths can be a few tenths of an eV too large, as its gap is mostly wider than G₀W₀'s and lacks spin–orbit coupling. A substrate or a dielectric would narrow the gap, and make donors and acceptors shallower. A carrier spreads over the cell if its mean weight on the outer half of the atoms is over 60% of that on all. A charge that is only such a carrier isn't counted, and a method that doesn't hold a charge has no value for its levels. A defect that is positive at mid-gap acts as a donor, and one that is negative as an acceptor, while a neutral one may still be a deep trap. There two charges are given where a level lies within 0.1 eV, and a neutral defect's spread carrier counts as given up. The screening length is 2π times the in-plane polarisability. One-electron levels are Kohn–Sham eigenvalues above that method's valence band, aligned by the far atoms with no charge correction. They're among the ten bands on either side of the last filled one, less those that spread over the cell. Without spin or spin–orbit coupling each holds two electrons. HSE06's solid reservoirs have r²SCAN+rVV10's cells, which are scaled to its own minimum unless they hold layers, chains or molecules. In a limit that is rich in one of the host's elements, the monolayer sets the other's, and no further compound is considered. A method in which the monolayer is unstable against its elements has no such limits. Heights count from the bent sheet, and nearest atoms are in Å from the defect's middle, with z along the normal. Moments are Hirshfeld's. A small v is a vacancy.", "notes": ["In HSE06 the level to the charge -2 lies well inside the conduction band, and isn't listed."], "host_values": {"lattice_constants_Å": {"HSE06": [3.15], "r²SCAN+rVV10": [3.172], "rev-vdW-DF2": [3.17]}, "bonds_in_HSE06_Å": {"Mo–S": [2.39]}, "band_gap_eV": {"HSE06": 2.22, "screened hybrid": 2.75, "r²SCAN+rVV10": 1.77, "rev-vdW-DF2": 1.73, "r²SCAN+rVV10 with spin–orbit coupling": 1.73, "G₀W₀ from r²SCAN, on HSE06's structure": 2.49}, "valence_band_from_the_vacuum_eV": {"HSE06": -6.38, "screened hybrid": -6.66, "r²SCAN+rVV10": -6.16, "rev-vdW-DF2": -6.16, "r²SCAN+rVV10 with spin–orbit coupling": -6.12}, "static_screening_length_in_r²SCAN+rVV10_Å": 42.2, "formation_energy_eV_per_formula_unit": {"HSE06": -2.92, "r²SCAN+rVV10": -2.78, "rev-vdW-DF2": -2.68}}, "formation_energy_when_neutral_eV": {"from diamond-structure Si": {"HSE06": 3.41, "r²SCAN+rVV10": 3.28, "rev-vdW-DF2": 3.09}}, "energy_released_as_the_free_neutral_atom_joins_the_sheet_eV": {"HSE06": 1.17, "r²SCAN+rVV10": 1.52, "rev-vdW-DF2": 1.53}, "charge_with_the_Fermi_level_at_mid_gap": {"HSE06": "+1", "screened hybrid": "+1 or 0", "r²SCAN+rVV10": "+1 or 0", "rev-vdW-DF2": "+1 or 0"}, "charges_stable_within_the_gap": {"HSE06": [2, 1, 0], "screened hybrid": [2, 1, 0]}, "charge_transition_levels": [{"transition": "(+2/+1)", "from_the_vacuum_eV": {"HSE06": -5.88, "screened hybrid": -5.94, "r²SCAN+rVV10": -5.97, "rev-vdW-DF2": -6.04, "r²SCAN+rVV10 with spin–orbit coupling": -5.97}, "above_the_valence_band_eV": {"HSE06": 0.49, "screened hybrid": 0.72, "r²SCAN+rVV10": 0.19, "rev-vdW-DF2": 0.12, "r²SCAN+rVV10 with spin–orbit coupling": 0.15}, "below_the_conduction_band_eV": {"HSE06": 1.73, "screened hybrid": 2.04, "r²SCAN+rVV10": 1.58, "rev-vdW-DF2": 1.61, "r²SCAN+rVV10 with spin–orbit coupling": 1.57}}, {"transition": "(+1/0)", "from_the_vacuum_eV": {"HSE06": -5.14, "screened hybrid": -5.23, "r²SCAN+rVV10": -5.23, "rev-vdW-DF2": -5.23, "r²SCAN+rVV10 with spin–orbit coupling": -5.23}, "above_the_valence_band_eV": {"HSE06": 1.24, "screened hybrid": 1.43, "r²SCAN+rVV10": 0.93, "rev-vdW-DF2": 0.93, "r²SCAN+rVV10 with spin–orbit coupling": 0.9}, "below_the_conduction_band_eV": {"HSE06": 0.98, "screened hybrid": 1.33, "r²SCAN+rVV10": 0.84, "rev-vdW-DF2": 0.8, "r²SCAN+rVV10 with spin–orbit coupling": 0.83}}, {"transition": "(0/-1)", "caution": "Some of these results are doubtful; see the notes after them.", "from_the_vacuum_eV": {"HSE06": -3.81, "screened hybrid": -3.81, "r²SCAN+rVV10": -3.94, "rev-vdW-DF2": -4.15, "r²SCAN+rVV10 with spin–orbit coupling": -3.94}, "above_the_valence_band_eV": {"HSE06": 2.56, "screened hybrid": 2.85, "r²SCAN+rVV10": 2.22, "rev-vdW-DF2": 2.01, "r²SCAN+rVV10 with spin–orbit coupling": 2.18}, "below_the_conduction_band_eV": {"HSE06": -0.34, "screened hybrid": -0.09, "r²SCAN+rVV10": -0.45, "rev-vdW-DF2": -0.28, "r²SCAN+rVV10 with spin–orbit coupling": -0.45}, "notes_on_the_results": {"caution": ["At the charge -1 the carrier is lower when spread over the cell in HSE06 and r²SCAN+rVV10, where a higher state that holds it is counted."]}}], "agreement_of_the_methods": "HSE06, r²SCAN+rVV10 and rev-vdW-DF2 agree on the sign of the formation energy from the elements, and span 0.32 eV, or 9% of the largest. HSE06, screened hybrid, r²SCAN+rVV10 and rev-vdW-DF2 agree on its charge at mid-gap, though a level lies close to there. From the vacuum, the 4 functionals' (+2/+1) levels span 0.16 eV, or 7% of HSE06's gap. From the vacuum, the 4 functionals' (+1/0) levels span 0.09 eV, or 4% of HSE06's gap. From the vacuum, the 4 functionals' (0/-1) levels span 0.34 eV, or 15% of HSE06's gap.", "states": [{"charge": 2, "method": "HSE06", "net_spin_μB": 0, "structure": "One Si lies 1.38 Å beyond the sheet's outer plane of atoms, in line with a site of Mo along the normal, with 3 S at 2.33 Å and 1 Mo at 2.88 Å.", "Bader_charges_e": ["Si +1.34"], "one_electron_levels_in_the_gap_eV": {"HSE06": ["1.94 (×2): empty, 46% on Mo, 35% on S, 19% on Si", "2.01: empty, 79% on Mo, 20% on S", "2.20 (×2): empty, 57% on Mo, 42% on S"], "r²SCAN+rVV10 with spin–orbit coupling": ["1.37 (×2): empty", "1.42 (×2): empty", "1.51 (×2): empty", "1.60 (×2): empty", "1.65 (×2): empty"]}, "charge_correction_eV": 3.23, "nearest_atoms": ["Si 0.00 0.00 3.00", "S 0.00 1.90 1.65", "S 1.64 -0.95 1.65", "S -1.64 -0.95 1.65", "Mo 0.00 0.00 0.12"]}, {"charge": 1, "method": "HSE06", "net_spin_μB": 1, "structure": "One Si lies 1.67 Å beyond the sheet's outer plane of atoms, bridging two atoms, with 2 S at 2.31 Å.", "largest_moments_μB": ["Si 0.54", "Mo 0.07", "Mo 0.07"], "Bader_charges_e": ["Si +0.95"], "one_electron_levels_in_the_gap_eV": {"HSE06": ["0.82: up, filled, 50% on Si, 26% on S, 24% on Mo", "2.09: up, empty, 71% on Mo, 22% on S, 7% on Si", "2.05: down, empty, 42% on Mo, 35% on S, 24% on Si"], "r²SCAN+rVV10 with spin–orbit coupling": ["0.83: filled", "1.55: empty", "1.62 (×2): empty"]}, "charge_correction_eV": 0.84, "nearest_atoms": ["Si 0.00 0.00 3.26", "S -0.54 1.53 1.61", "S 1.06 -1.23 1.61", "S -2.18 -1.26 1.58", "Mo -0.57 -0.33 0.07", "S 2.62 1.51 1.58"], "next_states_found": [{"higher_by_eV": {"HSE06": 0.12}, "net_spin_μB": 1, "structure": "One Si lies 1.28 Å beyond the sheet's outer plane of atoms, in line with a site of Mo along the normal, with 3 S at 2.24 and 2.33 (×2) Å and 1 Mo at 2.85 Å."}, {"higher_by_eV": {"HSE06": 0.61}, "net_spin_μB": 1, "structure": "One Si lies 2.18 Å beyond the sheet's outer plane of atoms, in line with a site of S along the normal, with 1 S at 2.20 Å."}]}, {"charge": 0, "method": "HSE06", "net_spin_μB": 2, "structure": "One Si lies 2.18 Å beyond the sheet's outer plane of atoms, in line with a site of S along the normal, with 1 S at 2.17 Å.", "largest_moments_μB": ["Si 1.18", "Mo 0.19", "Mo 0.19", "Mo 0.19", "S 0.14"], "Bader_charges_e": ["Si +0.55"], "one_electron_levels_in_the_gap_eV": {"HSE06": ["0.99 (×2): up, filled, 58% on Si, 21% on Mo, 21% on S"], "r²SCAN+rVV10 with spin–orbit coupling": ["0.84 (×2): filled"]}, "nearest_atoms": ["Si 0.00 0.00 3.73", "S 0.00 -0.01 1.56", "S -1.58 2.72 1.55", "S 1.58 2.72 1.55", "S -3.15 0.00 1.55", "S 3.16 0.00 1.55", "S -1.57 -2.74 1.55", "S 1.58 -2.74 1.55"], "next_states_found": [{"higher_by_eV": {"HSE06": 0.17}, "net_spin_μB": 0, "structure": "One Si lies 2.18 Å beyond the sheet's outer plane of atoms, in line with a site of S along the normal, with 1 S at 2.17 Å. Its moments are opposed (a broken-symmetry state), so this isn't a true gap between multiplets."}, {"higher_by_eV": {"HSE06": 0.19}, "net_spin_μB": 0, "structure": "One Si lies 1.70 Å beyond the sheet's outer plane of atoms, bridging two atoms, with 2 S at 2.26 Å."}]}, {"charge": -1, "method": "HSE06", "net_spin_μB": 1, "structure": "One Si lies 1.76 Å beyond the sheet's outer plane of atoms, bridging two atoms, with 2 S at 2.22 and 2.27 Å.", "largest_moments_μB": ["Mo 0.42", "Mo 0.42", "Mo -0.09", "Mo 0.08", "Si 0.06", "S 0.06"], "Bader_charges_e": ["Si +0.81"], "one_electron_levels_in_the_gap_eV": {"HSE06": ["1.53: up, filled, 39% on Mo, 31% on S, 30% on Si", "1.67: up, filled, 59% on Mo, 29% on S, 13% on Si", "0.03: down, filled, 58% on Mo, 39% on S", "1.63: down, filled, 37% on Si, 34% on Mo, 30% on S"], "r²SCAN+rVV10 with spin–orbit coupling": ["0.02: filled", "1.30: filled", "1.42: filled", "1.59: filled"]}, "charge_correction_eV": 0.78, "nearest_atoms": ["Si 0.00 0.00 3.32", "S 0.75 1.31 1.69", "S -0.74 -1.29 1.60", "S -2.34 1.37 1.57", "S 2.44 -1.37 1.55", "Mo 0.89 -0.48 -0.01"], "next_states_found": [{"higher_by_eV": {"HSE06": 0.02}, "net_spin_μB": 1, "structure": "One Si lies 2.15 Å beyond the sheet's outer plane of atoms, in line with a site of S along the normal, with 1 S at 2.09 Å."}, {"higher_by_eV": {"HSE06": 0.17}, "net_spin_μB": 1, "structure": "One Si lies 1.17 Å beyond the sheet's outer plane of atoms, with 3 S at 2.10 and 2.43 (×2) Å and 1 Mo at 2.78 Å. Of the host's atoms, these have drawn apart: Mo–S from 2.39 to 3.32 Å."}]}], "lowest_neutral_shapes_of_the_search": [{"method": "r²SCAN+rVV10, roughly, in the small cell", "above_the_lowest_eV": 0.0, "net_spin_μB": 2, "structure": "One Si lies 2.18 Å beyond the sheet's outer plane of atoms, in line with a site of S along the normal, with 1 S at 2.16 Å."}, {"method": "r²SCAN+rVV10, roughly, in the small cell", "above_the_lowest_eV": 0.15, "net_spin_μB": 0, "structure": "One Si lies 1.67 Å beyond the sheet's outer plane of atoms, bridging two atoms, with 2 S at 2.25 Å."}, {"method": "r²SCAN+rVV10, roughly, in the small cell", "above_the_lowest_eV": 0.37, "net_spin_μB": 2, "structure": "One Si lies 1.37 Å beyond the sheet's outer plane of atoms, in line with a site of Mo along the normal, with 3 S at 2.16, 2.40 and 2.44 Å and 1 Mo at 2.94 Å."}, {"method": "r²SCAN+rVV10, roughly, in the small cell", "above_the_lowest_eV": 0.38, "net_spin_μB": 0, "structure": "One Si lies 1.09 Å beyond the sheet's outer plane of atoms, in a hollow, with 3 S at 2.16 and 2.37 (×2) Å and 1 Mo at 2.72 Å. Of the host's atoms, these have drawn apart: Mo–S from 2.40 to 3.30 Å."}], "run_times": ["r²SCAN+rVV10 single point in our DFT code (48 atoms): 16 s on 4 vCPUs (AMD EPYC).", "r²SCAN+rVV10 rough relaxations of the search, up to eight in turn, in our DFT code, 20 runs (49 atoms): 112 to 3,094 s each on 4 vCPUs (AMD EPYC, Intel Xeon).", "relaxations with a learned potential, and not DFT (49 atoms): 7 s on one shared H100.", "relaxations with the learned potential PET-MAD, and not DFT (49 atoms): 125 s on 16 vCPUs (AMD EPYC).", "r²SCAN+rVV10 single point in our DFT code, 7 runs (108 to 109 atoms): 25 to 84 s each on 16 vCPUs (AMD EPYC, Intel Xeon).", "r²SCAN+rVV10 relaxation in our DFT code, 18 runs (109 atoms): 54 to 366 s each on 16 vCPUs (AMD EPYC, Intel Xeon).", "HSE06 single point in our DFT code (108 atoms): 13 s on one H200.", "HSE06 relaxation in our DFT code, 15 runs (109 atoms): 10 to 28 s each on one H200.", "HSE06 relaxation in our DFT code (109 atoms): 164 s on 16 vCPUs (AMD EPYC).", "HSE06 relaxation in our DFT code (109 atoms): 14 s on one H100.", "HSE06 search for a lower electronic state in our DFT code, 4 runs (109 atoms): 26 to 42 s each on one H200.", "r²SCAN+rVV10 search for a lower electronic state in our DFT code, 6 runs (109 atoms): 197 to 504 s each on 16 vCPUs (AMD EPYC).", "screened hybrid single point in our DFT code (108 atoms): 22 s on one H200.", "screened hybrid single point with a search for a lower electronic state in our DFT code, 4 runs (109 atoms): 29 to 86 s each on one H200.", "rev-vdW-DF2 single point in our DFT code (108 atoms): 21 s on 16 vCPUs (AMD EPYC).", "rev-vdW-DF2 relaxation with a search for a lower electronic state in our DFT code, 5 runs (109 atoms): 63 to 210 s each on 16 vCPUs (AMD EPYC).", "r²SCAN+rVV10 spin–orbit single point in our DFT code (108 atoms): 10 s on one H200.", "r²SCAN+rVV10 spin–orbit single point with a search for a lower electronic state in our DFT code, 4 runs (109 atoms): 18 to 29 s each on one H200.", "HSE06 search for a lower electronic state in our DFT code (109 atoms): 1,379 s on 32 vCPUs (Intel Xeon).", "HSE06 search for a lower electronic state in our DFT code, 2 runs (109 atoms): 182 to 200 s each on one H100.", "screened hybrid single point with a search for a lower electronic state in our DFT code (109 atoms): 41 s on one H100.", "r²SCAN+rVV10 spin–orbit single point with a search for a lower electronic state in our DFT code (109 atoms): 156 s on 32 vCPUs (AMD EPYC)."]}